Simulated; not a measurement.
{"formula": "CeSF", "space_group": "P4/nmm", "property": "phonon spectrum", "method": {"name": "harmonic phonons by finite displacements in r²SCAN", "program": "The DFT code for the forces and phonopy 4.13 for the interpolation, with our own scripts for the force constants and sums", "known_error": "Our tests against measurement had no spectrum whose electrons changed their state."}, "notes": ["The remaining notes are on the crystal's structure and ground state.", "r²SCAN leaves the 4f electron of trivalent Ce at the Fermi level, which can make an insulator a metal. A partly filled 4f shell has several states in r²SCAN, and a calculation can end in one that is up to 0.1 eV per atom above the lowest.", "Beside the open 4f shell of trivalent Ce, Eu or Yb, the gap in r²SCAN usually opens at the 4f levels, and was 4 to 8 times too narrow in our tests on five oxides.", "r²SCAN can choose the wrong magnetic order, or give one to a crystal that really has none."], "caution": "Some of these results are doubtful; see the notes after them.", "values": {"has_imaginary_modes": null, "highest_frequency_cm-1": null, "mean_frequency_cm-1": null, "zero_point_energy_meV_per_atom": null, "vibrational_entropy_J_per_K_mol_atoms": null, "isochoric_heat_capacity_J_per_K_mol_atoms": null}, "structure": {"origin_choice": 2, "cell": {"a": 3.993, "c": 6.96}, "sites": [["Ce", "2c", 0.25, 0.25, 0.2303], ["S", "2c", 0.25, 0.25, 0.6501], ["F", "2a", 0.75, 0.25, 0]], "relaxed_in": "r²SCAN", "starting_structure": "a measured one from the Crystallography Open Database"}, "ground_state": {"method": "r²SCAN", "program": "dft", "energy_above_hull_meV_per_atom": 0, "magnetic_order": "ferromagnetic", "kind_of_order_is_decided_in_this_method": false}, "notes_on_the_results": {"notes": ["The spectrum isn't settled, since shifts of the atoms by about 0.003 Å changed the energy or the moments by more than harmonic forces allow.", "So the following numbers, which the forces give all the same, don't count as values. They may be far off, and show neither that the crystal is stable nor that it would distort. They were found by frozen waves at 6 distinct wavevectors, interpolated by phonopy from a superlattice that is at least 7 Å across. Its magnetic state has less symmetry than its space group, as has any distortion that comes with it, which can split modes, and where it makes two kinds of one named point, the softer is listed. The lowest mode is 146i cm⁻¹ at X.", "At Γ the optical modes are at 84, 85, 162, 172, 176, 184, 201, 210, 220, 227, 252, 256, 283, 288 and 339 cm⁻¹. The whole spectrum's top is 388 cm⁻¹.", "On the zone's boundary, where a wave doubles the cell, the lowest mode at each point is 146i cm⁻¹ at X, 14i cm⁻¹ at A, 57 cm⁻¹ at Z, 68 cm⁻¹ at R and 79 cm⁻¹ at M.", "With every imaginary mode, which is 2.8% of all, taken as a real one of the same size, the sums over the zone give a mean frequency of 195 cm⁻¹, a zero-point energy of 36.3 meV per atom, and at 298 K an entropy of 30.7 and a heat capacity of 22.9 J/(K·mol of atoms).", "The remaining notes are on the crystal's structure and ground state.", "The magnetic order is undecided, since the lowest states are too close to rank with confidence.", "The gap depends on the order: in r²SCAN and on the same k-points, another state, with opposed spins and no net moment, has a gap that is 0.11 eV wider.", "A distortion to a lower symmetry strains the crystal by up to 0.3%, which is averaged out in the structure that is given."]}, "run_times": {"this_property": ["r²SCAN single point (6 atoms, 800 k-points, spin-polarised): 2.6 min on 4 vCPUs (AMD EPYC).", "r²SCAN single point, 25 runs (spin-polarised): from 3.7 min (6 atoms, 800 k-points) to 22 min (12 atoms, 400 k-points) on 16 vCPUs (AMD EPYC), summing to 4.6 h.", "r²SCAN single point, with its SCF unconverged (12 atoms, 400 k-points, spin-polarised): 12 min on 16 vCPUs (AMD EPYC).", "phonopy, phonon spectrum and thermal properties from given force constants (6 atoms): 2 s on 4 vCPUs (Intel Xeon).", "Together these used 77 vCPU-hours."]}}